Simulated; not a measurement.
{"formula": "Sc4Pd2PtAg", "space_group": "R-3m", "property": "electric field gradients and quadrupole couplings", "method": {"name": "r²SCAN", "program": "our DFT code", "known_error": "These runs use's own PAW data, which differ from the ground state's."}, "notes": ["The gradients are for atoms at rest. Vzz is the tensor's principal value of largest size. A coupling is the size of eQVzz/h, for the isotope's tabulated quadrupole moment Q (Stone, IAEA, INDC(NDS)-0833, 2021). A site's number counts its element's sites in the structure's order.", "Spin–orbit coupling is left out, which can move the gradients at and beside Pt. In our tests it moved some heavy elements' by next to nothing, and Bi's in Bi₂Se₃ by over half.", "We haven't compared a gradient at Pt with measurement, so the known error doesn't cover it."], "caution": "Some of these results are doubtful; see the notes after them.", "values": {"sites": {"Sc1": {"Vzz_1e21_V_per_m2": -1.01, "asymmetry": 0.0, "isotope": "45Sc", "quadrupole_coupling_size_MHz": 5.35, "highest_NQR_line_MHz": 1.15}, "Sc2": {"Vzz_1e21_V_per_m2": 0.99, "asymmetry": 0.0, "isotope": "45Sc", "quadrupole_coupling_size_MHz": 5.27, "highest_NQR_line_MHz": 1.13}, "Pd": {"Vzz_1e21_V_per_m2": -0.76, "asymmetry": 0.0, "isotope": "105Pd", "quadrupole_coupling_size_MHz": 12.1, "highest_NQR_line_MHz": 3.62}, "Pt": {"Vzz_1e21_V_per_m2": 3.64, "asymmetry": 0.0, "Vzz_axis": "along c (towards a neighbouring Sc)"}, "Ag": {"Vzz_1e21_V_per_m2": -1.14, "asymmetry": 0.0}}}, "structure": {"cell": {"a": 4.691, "c": 23.039}, "sites": [["Sc", "6c", 0, 0, 0.1216], ["Sc", "6c", 0, 0, 0.372], ["Pd", "6c", 0, 0, 0.2486], ["Pt", "3a", 0, 0, 0], ["Ag", "3b", 0, 0, 0.5]], "relaxed_in": "r²SCAN", "starting_structure": "a calculated one from the Alexandria database"}, "ground_state": {"method": "r²SCAN", "program": "our DFT code", "energy_above_hull_meV_per_atom": 14, "magnetic_order": "none"}, "notes_on_the_results": {"notes": ["By Löwdin's projections in our DFT code, Pt's d orbitals hold 9.01 electrons, and dxy + dx²−y² − (dxz + dyz)/2 − dz² is +0.01, with z along the axis of Vzz. These counts move charge from anions to cations, so they compare only between sites with like neighbours, and to about 0.03 electron. A positive imbalance makes Vzz more positive, but uneven p orbitals, which aren't counted, often outweigh it.", "The gradient at Pd and Pt is what is left of large parts that cancel. In our repeats of gradients over 0.3 × 10²¹ V/m² that passed our other checks, our DFT code's and VASP's sizes differed by over a quarter at 3 of 36 sites of Pd.", "At Sc1, Sc2, Pd and Ag, a coarser mesh of k-points may change the gradient by up to a quarter, or by 0.04 × 10²¹ V/m² where it is small."]}, "run_times": {"this_property": ["Our DFT code, r²SCAN single point with electric field gradients (8 atoms, 2,916 k-points): 2.3 min on 4 vCPUs (Intel Xeon).", "Our DFT code, r²SCAN single point with electric field gradients on a coarser k-mesh as a check (8 atoms, 1,372 k-points): 39 s on 4 vCPUs (Intel Xeon).", "Our DFT code, r²SCAN single point (8 atoms, 784 k-points): 25 s on 4 vCPUs (AMD EPYC).", "Together these used 14 vCPU-minutes."]}}